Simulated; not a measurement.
{"formula": "RbLaO2", "space_group": "R-3m", "property": "elastic stiffness", "method": {"name": "r²SCAN, from the stresses under strains of about 1% with the atoms relaxed, at 0 K", "program": "dft", "known_error": "In our tests of r²SCAN on semiconductors and insulators without moments, the bulk modulus was typically 6% from the measured one (167 crystals), and the shear modulus 4%, mostly too high (57)."}, "notes": ["The constants are the independent ones, in Voigt's notation, with x along a and y in the plane of a and b.", "The first three moduli are a polycrystal's, as Hill's means of Reuss's and Voigt's bounds, and they give the sound speeds and the Debye temperature. The hydrostatic bulk modulus is a single crystal's, in the limit of zero pressure. The minimum conductivity is Cahill's estimate of what vibrations alone would carry in the same solid fully disordered, at high temperature, and isn't the crystal's.", "An elastically stable crystal can still have unstable vibrations.", "The remaining notes are on the crystal's structure and ground state.", "The gap in r²SCAN is typically 20 to 30% too narrow, by our tests."], "structure": {"cell": {"a": 3.738, "c": 19.607}, "sites": [["Rb", "3a", 0, 0, 0], ["La", "3b", 0, 0, 0.5], ["O", "6c", 0, 0, 0.2275]], "relaxed_in": "r²SCAN", "starting_structure": "a measured one from the Crystallography Open Database"}, "values": {"bulk_modulus_GPa": 71.2, "shear_modulus_GPa": 36.8, "young_modulus_GPa": 94.2, "poisson_ratio": 0.28, "elastically_stable": true, "elastic_constants_GPa": {"C11": 156, "C12": 56.4, "C13": 33.4, "C33": 103, "C44": 24.3, "C14": 1.8}, "density_g_per_cm3": 5.38, "hydrostatic_bulk_modulus_GPa": 69.0, "bulk_modulus_bounds_GPa": [69.0, 73.5], "shear_modulus_bounds_GPa": [34.5, 39.1], "universal_anisotropy_index": 0.74, "bulk_over_shear_modulus": 1.94, "young_moduli_along_x_y_z_GPa": [131, 131, 92.3], "linear_compressibilities_along_x_y_z_per_TPa": [3.54, 3.54, 7.43], "longitudinal_sound_speed_km_per_s": 4.73, "transverse_sound_speed_km_per_s": 2.61, "mean_sound_speed_km_per_s": 2.91, "debye_temperature_K": 321, "minimum_lattice_thermal_conductivity_W_per_m_K": 0.76}, "ground_state": {"method": "r²SCAN", "program": "dft", "energy_above_hull_meV_per_atom": 0, "magnetic_order": "none"}, "run_times": {"this_property": ["r²SCAN relaxation in a fixed cell for the elastic constants, 4 runs (4 atoms, 256 k-points, 3 steps): 11 to 13 s each on 4 vCPUs (AMD EPYC), summing to 46 s."]}}